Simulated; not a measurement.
{"formula": "ScAsSe", "space_group": "Pnma", "property": "orbital make-up of the electronic states", "method": {"name": "r²SCAN, with Löwdin's projections of the states", "program": "our DFT code", "known_error": "In our tests on 61 crystals, our DFT code and VASP agreed within 0.05 eV on a centre and 1 point on a share nine times in ten, but another choice of orbitals often changes a share by 10 to 60% of itself, and typically moves a centre by 0.1 eV, or by 0.3 for an early metal's d and 0.7 for a metal's p."}, "notes": ["Our DFT code projects the states on free atoms' orbitals, made orthogonal by Löwdin's method, and our own script averages over energy, so counts and shares are approximate.", "A shell's centre is the mean energy of the middle 80% of its filled states, over all its element's atoms, and its marks are the means around their 10% and 90% points. Its count includes its share of the bonds, so a formally empty shell has one too.", "Energies are from the valence-band top, and states are counted down to −17 eV. A shell may have gaps between its marks, so its centre is a mean and needn't be a level. Weight in a distant band can pull a mark far out, and the centre too.", "The shares of the highest filled and the lowest empty state are means over any states that are degenerate with them. Those within 0.3 eV can differ, since a flatter band nearby can outweigh that state.", "The rest of the states lies in shells that aren't named, such as most elements' outer s, or in no orbital, as between the atoms. Most metals' empty p shells aren't projected on, so their neighbours' counts and shares take in part of that weight.", "The d shell of Sc is wide enough to take in part of the neighbours' states, so its weight in the filled states can be too high.", "These states are calculated without spin–orbit coupling, which would split Se 4p."], "caution": "The crystal's structure or ground state is in some doubt; see the notes after the results.", "structure": {"cell": {"a": 6.941, "b": 3.717, "c": 9.21}, "sites": [["Sc", "4c", 0.2229, 0.25, 0.164], ["As", "4c", 0.1069, 0.25, 0.4592], ["Se", "4c", 0.076, 0.25, 0.8462]], "relaxed_in": "r²SCAN", "starting_structure": "a calculated one from the Alexandria database"}, "values": {"filled_shells": {"Sc 3d": {"electrons_per_atom": 1.8, "centre_eV": null, "lower_mark_eV": null, "upper_mark_eV": -1.1}, "As 4s": {"electrons_per_atom": 1.7, "centre_eV": -11.05, "lower_mark_eV": -14.0, "upper_mark_eV": -5.2}, "As 4p": {"electrons_per_atom": 3.5, "centre_eV": -3.67, "lower_mark_eV": null, "upper_mark_eV": -1.3}, "Se 4p": {"electrons_per_atom": 4.7, "centre_eV": -3.3, "lower_mark_eV": -5.4, "upper_mark_eV": -1.5}}, "shares_within_0.3_eV_of_the_valence_band_top_percent": {"Se 4p": 34, "As 4p": 33, "Sc 3d": 21, "As 4s": 6, "the rest": 6}, "shares_within_0.3_eV_of_the_conduction_band_bottom_percent": {"Sc 3d": 73, "As 4p": 13, "Se 4p": 6, "As 4s": 1, "the rest": 8}, "shares_of_the_highest_filled_state_percent": {"Se 4p": 40, "As 4p": 32, "Sc 3d": 15, "As 4s": 6, "the rest": 6}, "shares_of_the_lowest_empty_state_percent": {"Sc 3d": 76, "As 4p": 9, "Se 4p": 6, "As 4s": 1, "the rest": 8}}, "ground_state": {"method": "r²SCAN", "program": "our DFT code", "energy_above_hull_meV_per_atom": 87, "magnetic_order": "none"}, "notes_on_the_results": {"notes": ["Part of Sc 3d lies far down, among the s bands, which pull its lower mark down to −8.9 eV, and can pull its centre too, which comes out at −2.89 eV, so neither is given as a value.", "Part of As 4p lies far down, among the s bands, which pull its lower mark down to −8.2 eV, so that isn't given as a value.", "The remaining notes are on the crystal's structure and ground state.", "Another structure of this formula, one built by analogy in space group P4/nmm, lies 24 meV per atom below the crystal.", "In r²SCAN, a gap as narrow as this crystal's is often half the real one, or less."]}, "run_times": {"this_property": ["Our DFT code, r²SCAN single point with density of states (12 atoms, 160 k-points, 720-point k-mesh for the density of states): 26 s on 16 vCPUs (AMD EPYC)."]}}